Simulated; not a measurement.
{"formula": "C22H8F8", "space_group": "P-1", "property": "point defect", "of": {"defect": "C vacancy", "site": ["C", "2i", 0.3719, 0.5681, 0.678]}, "method": {"name": "r²SCAN+rVV10 supercell at one k-point, searched from several starting structures in PBEsol, corrected for its size, and set against HSE06's band edges", "program": "VASP 6.6.1, with our DFT code for the band edges and the permittivity, and pydefect 0.10.1 for the correction"}, "notes": ["The remaining notes are on the crystal's structure and ground state.", "In a crystal of molecules, the gap in r²SCAN+rVV10 was typically 35 to 45% narrower than by G₀W₀ in our tests."], "caution": "Some of these results are doubtful; see the notes after them.", "values": {"host_band_gap_eV": 3.43, "stable_charges": [0, -1, -2], "transition_levels": [{"charges": "0/-1", "above_valence_band_eV": 2.79, "below_conduction_band_eV": 0.64}, {"charges": "-1/-2", "above_valence_band_eV": 3.41, "below_conduction_band_eV": 0.02}], "formation_energy_with_fermi_level_at_valence_band_top_eV": {"0": 0.88, "-1": 3.67, "-2": 7.09}, "formation_energy_with_fermi_level_in_mid_gap_eV": 0.88, "growth_for_these_energies": {"favours_the_defect": "most", "chemical_potentials_from_elements_at_0_K_eV": {"C": 0.0}, "in_equilibrium_with": ["the phases into which the crystal would decompose, in its place", "elemental C"]}, "unpaired_electrons": {"0": 0, "-1": 1, "-2": 0}, "capture_of_a_carrier": {"charge_before": -1, "captures": "hole", "zero_phonon_line_eV": 2.79, "relaxation_energy_eV": 2.07, "mean_phonon_energy_meV": null, "huang_rhys_factor": null, "classical_barrier_to_nonradiative_capture_eV": null, "emission_peak_if_radiative_eV": null, "emission_width_at_300_K_eV": null}}, "structure": {"cell": {"a": 6.261, "b": 7.009, "c": 9.538, "alpha": 75.57, "beta": 72.26, "gamma": 86.93}, "sites": [["C", "2i", 0.03, 0.365, 0.2498], ["C", "2i", 0.0318, 0.4403, 0.1023], ["C", "2i", 0.0675, 0.8798, 0.1781], ["C", "2i", 0.0941, 0.9537, 0.022], ["C", "2i", 0.1316, 0.1075, 0.714], ["C", "2i", 0.1643, 0.4886, 0.937], ["C", "2i", 0.1804, 0.6365, 0.6391], ["C", "2i", 0.2952, 0.9411, 0.907], ["C", "2i", 0.3153, 0.0182, 0.7566], ["C", "2i", 0.3719, 0.5681, 0.678], ["C", "2i", 0.3688, 0.4917, 0.8305], ["H", "2i", 0.177, 0.3075, 0.2821], ["H", "2i", 0.1927, 0.695, 0.5204], ["H", "2i", 0.5201, 0.4409, 0.8586], ["H", "2i", 0.5299, 0.5762, 0.5888], ["F", "2i", 0.1514, 0.1753, 0.5672], ["F", "2i", 0.238, 0.7967, 0.226], ["F", "2i", 0.4729, 0.8512, 0.9413], ["F", "2i", 0.4935, 0.9927, 0.3501]], "relaxed_in": "r²SCAN+rVV10", "starting_structure": "a measured one from the Crystallography Open Database"}, "ground_state": {"method": "r²SCAN+rVV10", "program": "our DFT code", "energy_above_hull_meV_per_atom": 388, "magnetic_order": "none"}, "notes_on_the_results": {"notes": ["Charges from +2 to −2 were calculated, in a supercell of 114 atoms whose images lie 9.6 Å apart. There, at one mean-value k-point, away from Γ, VASP relaxed 13 defect structures with PBEsol, and then, with r²SCAN+rVV10, the best at each charge that the defect held. A relaxation stops, often at its first step in the second functional, once it is predicted to gain under 4 meV more in the first or 8 meV in the second, and that gain is counted. One that runs out of steps may have up to 50 meV left. The size correction (after Kumagai and Oba) uses a static permittivity of 2.3 to 3.8 by axis. Of two sites it is on the one that is lowest at a charge of 0, by 0.24 eV in PBEsol. Its other charges were started only there, and on another site its levels may differ. Of the eleven sites that C has, only three were calculated.", "Aligned by the mean electrostatic potential, HSE06's valence-band top lies 0.29 eV below r²SCAN+rVV10's, and its conduction-band bottom 0.41 eV above r²SCAN+rVV10's, whose gap is 2.74 eV with the supercell's settings. Unless it is said below, a deep level stays put while those edges move, so its depth changes by that edge's shift.", "At a charge of 0, one H atom nearby moves 1.6 Å, into the empty site, and then has 1 C at 1.10 Å, while 2 other H atoms move 0.8 to 1.4 Å, and 3 atoms have between them formed 1 C–H bond of 1.10 Å and 1 C–C bond of 1.53 Å. At a charge of −1, with one unpaired electron and 60% of the atoms' spin on three C, one H atom nearby moves 2.9 Å away from the site, and then has 1 C at 1.18 Å and 1 F at 1.40 Å, and 4 atoms have between them formed 1 C–H bond of 1.18 Å and 1 C–C bond of 1.44 Å. At a charge of −2, one H atom nearby moves 2.9 Å away from the site, and then has 1 C at 1.17 Å, and 4 atoms have between them formed 1 C–H bond of 1.17 Å and 1 C–C bond of 1.43 Å.", "These energies put the crystal 388 meV per atom above its competing phases of other formulas, so it is taken as level with them, which narrows the chemical potentials' range or fixes them.", "At a charge of −1 the defect can capture a hole from the valence-band top, which frees 2.79 eV. The atoms then rearrange, by 11.2 amu^½ Å in mass-weighted distance, and give 2.07 eV to phonons, so the emission peaks at 0.73 eV. Of that relaxation, 0.04 eV is the correction for the cell's size, mostly for the ions' polarisation beyond it. The motion and its forces are only those within the cell. An atom moves by 1.5 Å or more, so that distance is too long if a like site lies nearer. By the forces that set off that motion, the phonons' mean energy is 29 meV, and so the Huang–Rhys factor is 71. That makes the band 0.58 eV wide at half its height in the cold, and 0.81 eV at 300 K. The two states' parabolas cross 0.06 eV up, which is the classical barrier to capture without light. Any error in HSE06's gap passes into these energies. One pair of parabolas doesn't describe so long a move, so the phonons' energy, the Huang–Rhys factor and the barrier can't be trusted. By these energies so much of what the capture frees goes to phonons that it would hardly give light, so its peak and width are only for information. The hole is taken from its band's edge, though by this method it first traps itself in this crystal, by perhaps 0.18 eV, which would lower the zero-phonon line by as much. In our tests in GaN, this method's emission peaks were 0.15 to 0.9 eV too low.", "It didn't settle on every site, so a lower one may have been missed. That near the conduction-band bottom, and at so high a charge, (−1/−2) may not lie in the gap at all, given the error of the correction for the cell's size.", "F₂ and H₂ are taken as no richer than at 1000 K and 1 bar, and all else is at 0 K. No growth is in equilibrium with so unstable a crystal. Its own atoms' chemical potentials are on average 0.39 eV higher than those that are used, and one element's may be many times that, which would shift the formation energies, but not the levels.", "The size correction reaches 2.2 eV, so the energy at a charge of −2 is less sure. The level (−1/−2) lies inside r²SCAN's own conduction band, and would leave the gap if it moved with that edge to HSE06's. By this method, the last electron at a charge of −2 is bound hardly more deeply, if at all, than one that traps itself in the perfect crystal, which gains perhaps 0.17 eV with its self-interaction avoided. So it may belong or pass to the host, and that charge may not be stable. Only the nearest neighbours are listed, so longer bonds may be left out. HSE06 often makes so wide a gap too narrow, by a few tenths of an eV or, in the widest, by over 2 eV, so levels may lie further from one edge or both than is given, and one just inside the true gap may be missed. The edges' error also passes into the formation energies of charged states, and of those with a shallow or localised carrier.", "The remaining notes are on the crystal's structure and ground state.", "Its volume ends 6% smaller than in the measured structure from which it began. The calculation leaves out thermal and zero-point expansion."], "on_the_method": {"known_error": "This sort of defect wasn't checked systematically, but donors' levels deeper than 0.1 eV were 0.4 eV from measured ones on average, and anion vacancies' 0.6 eV; formation energies were 0.5 eV off for Schottky and Frenkel pairs, nearly all in halides, and a like calculation of neutral oxygen vacancies was 0.8 eV off."}}, "run_times": {"this_property": ["Our DFT code, r²SCAN single point, 2 runs (38 atoms): 5 s (30 k-points) and 18 s (120 k-points) on 16 vCPUs (AMD EPYC).", "Our DFT code, r²SCAN single point with band energies, 3 runs (38 atoms): from 11 s (48 k-points, bands at 4 k-points) to 20 s (30 k-points, bands at 106 k-points) on 16 vCPUs, summing to 44 s.", "Our DFT code, HSE06 single point with band energies (38 atoms, 30 k-points, bands at 3 k-points): 4.3 min on 16 vCPUs (Intel Xeon).", "Our DFT code, r²SCAN DFPT Γ-point phonons, permittivity and Born charges with their ground state (38 atoms, 48 k-points, further k-points of its own for the field's response): 2.9 min on 16 vCPUs (Intel Xeon).", "pydefect, finite-size charge corrections, 13 runs: 2 to 4 s each on 4 vCPUs, summing to 36 s.", "Its runs, timed or not, include those on the perfect crystal, and any on an element, but not those behind its hull of competing phases."]}}